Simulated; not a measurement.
{"formula": "Ca2LaGe4", "space_group": "Immm", "property": "orbital make-up of the electronic states", "method": {"name": "r²SCAN, with Löwdin's projections of the states", "program": "our DFT code", "known_error": "In our tests on 61 crystals, our DFT code and VASP agreed within 0.05 eV on a centre and 1 point on a share nine times in ten, but another choice of orbitals often changes a share by 10 to 60% of itself, and typically moves a centre by 0.1 eV, or by 0.3 for an early metal's d and 0.7 for a metal's p."}, "notes": ["Our DFT code projects the states on free atoms' orbitals, made orthogonal by Löwdin's method, and our own script averages over energy, so counts and shares are approximate.", "A shell's centre is the mean energy of the middle 80% of its filled states, over all its element's atoms, and its marks are the means around their 10% and 90% points. Its count includes its share of the bonds, so a formally empty shell has one too.", "Energies are from the Fermi level, and states are counted down to −12 eV, or −17 for La 5d, Ge 4s and Ge 4p. A shell may have gaps between its marks, so its centre is a mean and needn't be a level. Weight in a distant band can pull a mark far out, and the centre too.", "Densities of states are of both spins, and are converged to about 5%, except beside narrow peaks and in dips. Those at the Fermi level are averaged over about 0.1 eV, so beside a steep edge they take in its tail.", "The rest of the states lies in shells that aren't named, such as most elements' outer s, or in no orbital, as between the atoms. Most metals' empty p shells aren't projected on, so their neighbours' counts and shares take in part of that weight.", "The empty d shell of Ca is projected on for the shares, and not for the counts.", "The d shells of Ca and La are wide enough to take in part of the neighbours' states, so their weight in the filled states and at the Fermi level can be too high.", "The f shell of La is empty in the free atom, so its count is mixed in from other states, and its weight in the filled states and at the Fermi level depends much on the projection."], "structure": {"cell": {"a": 4.041, "b": 4.512, "c": 18.556}, "sites": [["Ca", "4i", 0, 0, 0.1825], ["La", "2b", 0, 0.5, 0.5], ["Ge", "4i", 0, 0, 0.3481], ["Ge", "4j", 0.5, 0, 0.4307]], "relaxed_in": "r²SCAN", "starting_structure": "a calculated one from the Alexandria database"}, "values": {"filled_shells": {"La 5d": {"electrons_per_atom": 2.2, "centre_eV": -2.29, "lower_mark_eV": -8.1, "upper_mark_eV": -0.3}, "La 4f": {"electrons_per_atom": 0.2, "centre_eV": -1.28, "lower_mark_eV": -5.1, "upper_mark_eV": -0.1}, "Ge 4s": {"electrons_per_atom": 1.5, "centre_eV": -8.8, "lower_mark_eV": -11.1, "upper_mark_eV": -4.2}, "Ge 4p": {"electrons_per_atom": 3.1, "centre_eV": -2.97, "lower_mark_eV": -7.2, "upper_mark_eV": -0.9}}, "states_at_the_fermi_level_per_eV_per_atom": 0.44, "mean_states_per_eV_per_atom_in_ranges_from_the_fermi_level": {"−1.5 to 0 eV": 0.36, "−0.3 to 0 eV": 0.47, "0 to 0.3 eV": 0.43, "0 to 1.5 eV": 0.51}, "shares_at_the_fermi_level_percent": {"Ge 4p": 36, "Ca 3d": 25, "La 5d": 22, "Ge 4s": 6, "La 4f": 5, "the rest": 6}, "states_at_the_fermi_level_per_eV_per_atom_of_its_element": {"Ca 3d": 0.38, "La 5d": 0.68, "La 4f": 0.15, "Ge 4s": 0.046, "Ge 4p": 0.28}}, "ground_state": {"method": "r²SCAN", "program": "our DFT code", "energy_above_hull_meV_per_atom": 36, "magnetic_order": "none"}, "notes_on_the_results": {"notes": ["Within 1.5 eV of the Fermi level the density of states, per eV and atom and averaged over about 0.1 eV, is highest (0.79) at the upper end of that range. Within 1.5 eV of the Fermi level it is lowest (0.28) at −1.20 eV."]}, "run_times": {"this_property": ["Our DFT code, r²SCAN single point with density of states, 2 runs (7 atoms, 9×9×9 k-mesh, 17×17×17 k-mesh for the density of states): 37 to 41 s each on 16 vCPUs (AMD EPYC).", "Of these, the runs added for the analysis of the shells (methods run: r²SCAN) used 11 vCPU-minutes.", "Of these, the runs added for the analysis of the Fermi level (methods run: r²SCAN) used 9.9 vCPU-minutes.", "A calculation may also rest on runs that weren't added for it."]}}